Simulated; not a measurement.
{"formula": "La2RhAuGa", "space_group": "P2_1/m", "property": "optical response and colour of a metal", "method": {"name": "r²SCAN", "program": "dft", "known_error": "In our tests on 21 metals, its reflectance near 633 nm missed the measured one by 4 percentage points in the median, but by 19 to 28 in copper, TiN and AuAl₂, and in an earlier test by 38 in VN."}, "notes": ["The spectrum is that of independent particles, without local fields or spin–orbit coupling. The free electrons' damping isn't calculated, but taken as 0.1 eV. The transitions between bands are smeared by 0.1 eV, and their lifetimes, which would smooth peaks and dips, are left out.", "A reflectance is a flat surface's at normal incidence, and the colour is that of its mirror reflection in daylight. They and ε are means over polarisations. The film is free-standing and has that mean ε, and the sunlight is AM1.5G. The sphere is far smaller than the wavelength, and a value for a range is a mean over photon energy.", "r²SCAN puts the filled d bands of Au too high, so any transitions from them begin too low, in a true metal by some tenths of an eV. r²SCAN misplaces the f levels of La, so the transitions from or to them are unreliable.", "The lowest plasmon is taken as the first energy at which ε₁ rises through zero with an ε₂ under 2, or under 5 if that zero is sharp. The strongest peak of energy loss can lie far higher. Over 8 eV ε₁ often grazes zero, so the plasmon can be many eV wide, and another zero could have counted. Its energy hasn't been tested against measurement."], "structure": {"cell": {"a": 7.542, "b": 4.351, "c": 7.764, "beta": 109.08}, "sites": [["La", "2e", 0.1336, 0.25, 0.3595], ["La", "2e", 0.2805, 0.25, 0.9517], ["Rh", "2e", 0.8725, 0.25, 0.8958], ["Au", "2e", 0.6697, 0.25, 0.338], ["Ga", "2e", 0.5483, 0.25, 0.669]], "relaxed_in": "r²SCAN", "starting_structure": "a calculated one from the Alexandria database"}, "values": {"unscreened_plasma_energy_of_free_electrons_eV": 2.97, "least_unscreened_plasma_energy_over_polarisations_eV": 2.46, "polarisation_of_plasmon_and_onset": "in the direction in which the crystal conducts best", "lowest_plasmon_eV": 12.48, "interband_onset_eV": null, "reflectance_percent": {"450 nm": 48, "550 nm": 50, "633 nm": 52, "650 nm": 52}, "permittivity_at_633_nm": {"ε1": -0.49, "ε2": 17}, "interband_ε2": {"0.5 eV": 74, "0.75 eV": 54, "1 eV": 34, "1.25 eV": 26, "1.5 eV": 21, "2 eV": 17, "3 eV": 13, "5 eV": 8.1}, "plasmonic_quality_−ε1/ε2_at_633_nm": 0.03, "colour_CIELAB": {"L*": 76, "a*": 0, "b*": 2, "C*": 2}, "sunlight_absorbed_by_an_opaque_piece_percent": 43, "daylight_through_a_10_nm_film_percent": 27, "width_of_hyperbolic_range_eV": 0.0, "absorption_of_a_small_sphere_in_water_um2_per_um3": {"400 to 700 nm": 17, "700 to 1350 nm": 6.1}, "mean_interband_ε2_from_800_to_2500_nm": 39}, "ground_state": {"method": "r²SCAN", "program": "dft", "energy_above_hull_meV_per_atom": 80, "magnetic_order": "none"}, "notes_on_the_results": {"notes": ["The free electrons' plasma energy is 2.97 eV (3.4 along b, 3.0 along c and 2.5 perpendicular to the bc plane). The plasmon is given for light polarised in the direction in which the crystal conducts best. With the transitions between bands, the lowest plasmon lies at 12.48 eV, where that polarisation's ε₁ rises through zero and ε₂, with the free electrons' part, is 0.77.", "For light polarised in the direction in which the crystal conducts best, the ε₂ of the transitions between bands is already over 1 at 0.3 eV, the lowest energy that is looked at, so no onset is given. A clear window, in which it stays under 1 just above the plasmon, is looked for only where the plasmon lies under 5 eV.", "At 633 nm, by axis, ε is −2.7 + 19i along b, 0.54 + 16i at 46° from c and 0.66 + 18i at 27° from a. Depending on the polarisation, the reflectance runs from 48 to 55%, a contrast of 7 points.", "The absorption of a small sphere of it in water has no strong, clear peak between 0.5 and 5 eV, but rises to 63 μm² per μm³ by 5 eV. The sphere's plasmon needs ε₁ near −3.5 and a small ε₂.", "From 1.64 eV to 3.04 eV, ε₁ is negative for one polarisation and positive for another, and that is the widest of several such stretches. But to count as hyperbolic it has to be larger in size than ε₂ in both, and no such range is 0.05 eV wide. Within that stretch it comes nearest at 2.18 eV, where ε is −3.0 + 16i along b and 2.9 + 15i at 11° from c."]}, "run_times": {"this_property": ["r²SCAN single point with independent-particle optics (10 atoms, 250 k-points, 198 bands, k·p interpolation between the k-points): 88 s on 16 vCPUs (Intel Xeon)."]}}